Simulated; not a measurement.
{"material": "amorphous Al₄₇Y₂₆Si₁₄B₁₃ oxynitride with 32% N", "nominal_atomic_percent": {"Al": 19.97, "B": 5.52, "N": 18.4, "O": 39.11, "Si": 5.95, "Y": 11.05}, "how_its_cells_were_made": "The learned potential PET-MAD-S 1.6 cooled 6 melts of about 100 atoms (starting temperature 4000 to 4200 K) at 110 to 120 K/ps, with its pressure corrected to DFT's, to 45% of their starting temperature, and then to 300 K in a few ps. VASP, in r²SCAN+rVV10 without spin, then relaxed each glass's atoms and volume at 0 K. Springs kept the hot anions from pairing. So fast a quench leaves more disorder than a real glass has, and the composition may really crystallise or unmix.", "caution": "Some of these results are doubtful; see the notes after them.", "cell": "Number 4 of 6. One cell's values scatter about the glass's.", "atoms_in_the_cell": {"Al": 20, "B": 6, "N": 19, "O": 39, "Si": 6, "Y": 11}, "structure": {"method": "A learned potential's quench, last relaxed in r²SCAN+rVV10 by our DFT code.", "cubic_cell_side_angstrom": 10.837, "positions_angstrom": {"Al": [[10.22, 1.42, 6.31], [4.73, 4.77, 0.94], [1.29, 4.74, 9.24], [1.76, 4.03, 6.21], [5.14, 7.47, 2.03], [6.88, 3.51, 1.37], [4.76, 3.95, 6.69], [10.4, 5.94, 6.75], [8.42, 7.92, 2.62], [9.47, 3.46, 8.4], [2.94, 8.53, 3.04], [3.12, 7.27, 10.56], [3.28, 6.41, 5.22], [8.85, 9.39, 0.07], [8.63, 10.14, 4.8], [9.81, 3.16, 2.42], [8.33, 0.82, 2.07], [3.43, 9.33, 5.7], [0.08, 0.45, 9.15], [5.28, 8.84, 8.58]], "B": [[6.34, 9.42, 5.87], [1.55, 2.13, 4.69], [2.19, 10.8, 7.72], [7.37, 7.13, 9.23], [5.44, 7.62, 4.53], [5.1, 0.64, 9.3]], "N": [[6.68, 7.7, 8.12], [9.76, 8.48, 1.32], [6.64, 6.9, 4.45], [3.71, 8.49, 9.35], [4.24, 7.27, 3.72], [2.69, 9.98, 4.15], [8.47, 6.1, 2.55], [7.45, 10.05, 6.19], [0.87, 2.41, 5.8], [1.27, 7.82, 2.91], [5.89, 4.77, 2.46], [7.36, 4.29, 4.71], [2.36, 2.0, 3.66], [2.33, 4.9, 4.72], [1.11, 10.03, 8.2], [9.18, 4.56, 6.83], [5.88, 3.9, 10.7], [2.43, 7.82, 6.02], [5.23, 8.75, 5.51]], "O": [[4.94, 2.82, 5.41], [10.09, 10.58, 5.75], [3.41, 3.83, 1.56], [7.5, 5.75, 9.49], [2.35, 3.35, 9.73], [9.87, 1.45, 2.37], [10.17, 1.78, 8.07], [1.65, 8.32, 0.28], [6.66, 8.37, 2.01], [10.22, 7.47, 7.63], [1.05, 5.11, 7.43], [4.63, 1.85, 8.73], [2.18, 6.15, 9.61], [8.72, 2.16, 5.63], [5.97, 4.34, 7.88], [4.66, 5.58, 6.04], [9.49, 10.25, 9.51], [8.61, 3.72, 1.24], [3.17, 3.53, 7.33], [7.79, 10.59, 0.8], [7.72, 0.1, 3.56], [5.77, 10.53, 8.58], [9.17, 8.68, 4.06], [2.15, 1.28, 8.25], [3.29, 10.48, 6.98], [4.82, 0.77, 3.47], [4.04, 8.9, 1.65], [8.2, 7.93, 9.99], [9.92, 3.88, 4.07], [0.96, 0.84, 10.61], [10.66, 6.51, 5.14], [6.89, 1.93, 2.15], [2.91, 0.46, 1.73], [0.36, 6.24, 1.05], [10.44, 4.4, 9.57], [0.46, 3.82, 1.88], [7.95, 3.17, 9.14], [4.73, 0.39, 10.59], [4.35, 6.48, 0.73]], "Si": [[3.14, 2.48, 8.6], [7.14, 5.51, 3.46], [8.85, 3.81, 5.32], [6.74, 4.19, 9.32], [0.49, 7.83, 1.39], [3.2, 0.53, 3.34]], "Y": [[5.7, 10.54, 1.66], [9.23, 5.71, 0.43], [2.66, 10.22, 10.65], [3.96, 3.82, 3.66], [6.63, 1.87, 4.5], [8.77, 9.08, 7.86], [1.79, 2.39, 1.13], [0.53, 5.55, 3.31], [6.88, 5.97, 6.47], [0.46, 8.61, 4.86], [1.72, 7.86, 8.1]]}}, "density": {"method": "The volume that VASP's r²SCAN+rVV10 gave after the learned potential's quench.", "known_error": "It was 4% from the measured density (root mean square) in 45 oxide glasses and dense films.", "g_per_cm3": 3.45}, "thermal_conductivity": {"method": "Calculated by the harmonic theory of Allen and Feldman, in r²SCAN+rVV10 without spin, by our plane-wave PAW DFT code. That relaxed the cell's atoms again at its volume, to 0.003 eV/Å, and found its force constants by perturbation theory, at 500 eV and Γ. They were interpolated to 4×4×4 wavevectors, with the long-ranged forces of the Born charges. A mode's diffusivity sums its couplings to the others by the heat flux, and we gave that sum's delta function a Gaussian's standard deviation of 1.4 meV, which is four spacings of the lower half of the modes. The modes have Bose–Einstein statistics, and the structure is frozen at every temperature. Anharmonicity, the long free paths of sound waves, any electrons' heat and a film's interfaces are left out.", "known_error": "It usually reads low, and it failed its check on films. For about 55 bulk oxide glasses at room temperature, it gave a median 0.8 of the measured value, and 0.65 to 1.1 for eight in ten. About a quarter of those were measured as diffusivities, which we multiplied by our own heat capacities. For 19 oxide and nitride films the median was 0.8 too, but that range was 0.5 to 1.6, and it predicted the changes between one laboratory's films no better than assuming none. In–Zn and In–Ga–Zn oxides read 0.45 to 0.75, and no oxide of Hf or Zr could be checked. Other temperatures are nearly unchecked, and the cold values can be much lower still, as Si₃N₄'s was at 100 K.", "at_300_k_w_per_m_k": 0.893, "along_x_y_and_z_at_300_k_w_per_m_k": [0.885, 0.962, 0.832], "by_temperature_w_per_m_k": {"100 K": 0.428, "150 K": 0.61, "200 K": 0.738, "250 K": 0.828, "300 K": 0.893, "400 K": 0.977, "500 K": 1.02, "600 K": 1.05}}, "dielectric_response": {"method": "Perturbation theory in r²SCAN+rVV10 by our DFT code, on a shifted 2×2×2 mesh, with the ions' part from the harmonic modes at Γ. One soft mode can dominate that part in a cell.", "known_error": "These weren't themselves checked against measurements. In 356 oxide cells both constants were a median 2% above those of a method in VASP, whose static constant erred by about 25% against measured oxides. That one was 1.6 to 1.8 times too high for five of nine films with much La or Zr, and only 0.4 to 0.6 of the four highest measured constants, those of Nb₂O₅, SrTa₂O₆, LaLuO₃ and a bismuth borate.", "electronic_dielectric_constant": 3.39, "static_dielectric_constant": 10.3, "mean_born_charges_e": {"Al": 2.65, "B": 1.86, "N": -2.31, "O": -2.0, "Si": 3.15, "Y": 3.54}}, "notes_on_the_results": {"caution": ["In this cell, as last relaxed in r²SCAN+rVV10 by our DFT code, boron has only two neighbours within 2 Å at 2 of 6 sites. The learned potential's fast quench often leaves such atoms, which a real glass needn't have. In r²SCAN+rVV10, cells with them typically have a harmonic mode at 1,800 to 2,100 cm⁻¹, which cells without them lack."]}, "run_times": ["r²SCAN+rVV10 relaxation, perturbation theory with a field and Allen–Feldman sums in our DFT code (101 atoms): 400 s on 16 vCPUs (AMD EPYC)."]}